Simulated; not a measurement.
{"formula": "HoCuPb", "space_group": "P6_3mc", "property": "surface energy and work function", "of": {"face": "(0 0 0 1)", "terminations": ["Cu, with Pb at 0.75 Å beneath it as cut", "Ho, with Pb at 1.69 Å beneath it as cut"]}, "method": {"name": "r²SCAN on a slab", "program": "our DFT code", "known_error": "In our r²SCAN tests, work functions were 0.2 eV too low on average and up to 0.7 (37 faces of 16 crystals), and five elements' mean surface energies within 21% of measurement; compounds' are untested."}, "notes": ["The surface stress is rough: in our test on one face of a metal, it went from 0.8 to 1.9 N/m with the mesh and the thickness.", "The cut breaks 16.7 Ho–Cu (2.90 Å), 16.7 Ho–Pb (3.29 Å), 5.6 Cu–Pb (2.92 Å) and 5.6 Ho–Ho (3.67 Å) bonds per nm², for the two new faces together.", "The slab's two sides differ, so its energy and stress are their means, and any pair of numbers is in the order of the terminations.", "The slab is bare and stoichiometric. A learned potential (PET-OMat) chose its cut and starting positions, from which r²SCAN relaxed it, with its middle held. A reconstruction may have been missed, and no other thickness was tried.", "The values leave out spin–orbit coupling.", "The remaining notes are on the crystal's structure and ground state.", "A real form can lie above another if it is made at high pressure or temperature. DFT can also misrank two forms, as r²SCAN puts rutile above anatase, and hcp Co above bcc.", "Ho is calculated as trivalent, with its 4f electrons held in the core, so their moment and levels are left out. Its PAW file is pslibrary's, regenerated with an added f projector that was set by agreement with VASP.", "The ground state's values with spin–orbit coupling are our DFT code's without it, plus the changes that VASP finds in r²SCAN, since our DFT code can't add it with our PAW files that hold 4f electrons in the core."], "values": {"mean_surface_energy_J_per_m2": 1.49, "work_function_eV": [4.78, 3.35], "mean_tensile_surface_stress_averaged_over_directions_N_per_m": 0.5, "outer_atoms_move_out_from_slab_middle_A": [{"Cu": -0.81}, {"Ho": -0.15}]}, "structure": {"cell": {"a": 4.555, "c": 7.335}, "sites": [["Ho", "2a", 0, 0, 0], ["Cu", "2b", "1/3", "2/3", 0.1677], ["Pb", "2b", "1/3", "2/3", 0.7696]], "relaxed_in": "r²SCAN", "starting_structure": "a calculated one from the Materials Project", "slab": {"atoms": 12, "thickness_A": 14.7, "surface_cell": {"a": 4.56, "b": 4.56, "gamma": 120.0}}}, "ground_state": {"method": "r²SCAN", "program": "our DFT code", "energy_above_hull_meV_per_atom": 28, "magnetic_order_without_4f_moments": "none"}, "notes_on_the_results": {"notes": ["Another cut of this face gives 1.4 J/m², as the mean of its two sides.", "The remaining notes are on the crystal's structure and ground state.", "The crystal lies 28 meV per atom above another structure of this formula, one built by analogy with a form of HoAuPb, in space group F-43m."]}, "run_times": {"this_property": ["The learned potential PET-OMat, first guess at the structure, which DFT may not use (6 atoms): 7 s on 4 vCPUs (AMD EPYC).", "The learned potential PET-OMat, screening and relaxations of candidate slabs, 3 runs (at most 112 atoms): from 27 s (1 face) to 2.1 min (12 faces) on 16 vCPUs, summing to 3.5 min.", "Our DFT code, r²SCAN relaxation in a fixed cell, 6 runs (cell with vacuum): from 15 s (12 atoms, 64 k-points, 5 steps) to 4.8 min (60 atoms, 16 k-points, 6 steps) on 16 vCPUs (AMD EPYC), summing to 9.3 min.", "Our DFT code, r²SCAN single point, 7 runs: from 31 s (12 atoms, 756 k-points) to 5.1 min (60 atoms, 36 k-points, cell with vacuum) on 16 vCPUs (AMD EPYC), summing to 12 min.", "Our DFT code, r²SCAN single point, 4 runs: from 26 s (6 atoms, 1,296 k-points) to 3.4 min (6 atoms, 1,800 k-points) on 4 vCPUs (AMD EPYC), summing to 6.8 min.", "Together these used 7.0 vCPU-hours.", "These runs were for 6 cuts of its faces together."]}}